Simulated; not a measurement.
{"formula": "CaRu2Al9", "space_group": "P6/mmm", "property": "optical response and colour of a metal", "method": {"name": "r²SCAN", "program": "dft", "known_error": "In our tests on 21 metals, its reflectance near 633 nm missed the measured one by 4 percentage points in the median, but by 19 to 28 in copper, TiN and AuAl₂, and in an earlier test by 38 in VN."}, "notes": ["The spectrum is that of independent particles, without local fields or spin–orbit coupling. The free electrons' damping isn't calculated, but taken as 0.1 eV. The transitions between bands are smeared by 0.1 eV, and their lifetimes, which would smooth peaks and dips, are left out.", "A reflectance is a flat surface's at normal incidence, and the colour is that of its mirror reflection in daylight. They and ε are means over polarisations. The film is free-standing and has that mean ε, and the sunlight is AM1.5G. The sphere is far smaller than the wavelength, and a value for a range is a mean over photon energy. The dip is the lowest clear local minimum from 390 to 750 nm, and its place is only rough.", "The lowest plasmon is taken as the first energy at which ε₁ rises through zero with an ε₂ under 2, or under 5 if that zero is sharp. The strongest peak of energy loss can lie far higher. Over 8 eV ε₁ often grazes zero, so the plasmon can be many eV wide, and another zero could have counted. Its energy hasn't been tested against measurement."], "structure": {"cell": {"a": 8.528, "c": 3.245}, "sites": [["Ca", "1a", 0, 0, 0], ["Ru", "2c", "1/3", "2/3", 0], ["Al", "3f", 0.5, 0, 0], ["Al", "6m", 0.1948, 0.3896, 0.5]], "relaxed_in": "r²SCAN", "starting_structure": "a calculated one from the Alexandria database"}, "values": {"unscreened_plasma_energy_of_free_electrons_eV": 2.84, "least_unscreened_plasma_energy_over_polarisations_eV": 2.2, "polarisation_of_plasmon_and_onset": "along c", "lowest_plasmon_eV": 16.52, "interband_onset_eV": null, "reflectance_percent": {"450 nm": 56, "550 nm": 56, "633 nm": 54, "650 nm": 54}, "permittivity_at_633_nm": {"ε1": 20, "ε2": 29}, "dip_in_reflectance": {"wavelength_nm": 430, "reflectance_percent": 55}, "interband_ε2": {"0.5 eV": 17, "0.75 eV": 10, "1 eV": 15, "1.25 eV": 28, "1.5 eV": 18, "2 eV": 30, "3 eV": 22, "5 eV": 8.9}, "colour_CIELAB": {"L*": 80, "a*": -3, "b*": 0, "C*": 3}, "sunlight_absorbed_by_an_opaque_piece_percent": 47, "daylight_through_a_10_nm_film_percent": 13, "width_of_hyperbolic_range_eV": 0.0, "absorption_of_a_small_sphere_in_water_um2_per_um3": {"400 to 700 nm": 8.4, "700 to 1350 nm": 3.4}, "mean_interband_ε2_from_800_to_2500_nm": 17}, "ground_state": {"method": "r²SCAN", "program": "dft", "energy_above_hull_meV_per_atom": 90, "magnetic_order": "none"}, "notes_on_the_results": {"notes": ["The free electrons' plasma energy is 2.84 eV (2.2 across c and 3.8 along c). The plasmon is given for light polarised along c, where the crystal conducts best. That polarisation's ε₁ first rises through zero at 0.81 eV, but with an ε₂ of 11 that is too damped to count as a plasmon. The lowest zero that is sharp, or has little loss, is the plasmon at 16.52 eV.", "Up to 8 eV, the mean ε₂ of the transitions between bands has local peaks of 30 at 1.2 eV and 34 at 2.4 eV. For light polarised along c, the ε₂ of the transitions between bands is already over 1 at 0.3 eV, the lowest energy that is looked at, so no onset is given. A clear window, in which it stays under 1 just above the plasmon, is looked for only where the plasmon lies under 5 eV.", "At 633 nm, depending on the polarisation, it reflects 58% across c and 48% along c, a contrast of 10 points.", "The absorption of a small sphere of it in water has no strong, clear peak between 0.5 and 5 eV, but rises to 53 μm² per μm³ by 5 eV. The sphere's plasmon needs ε₁ near −3.5 and a small ε₂.", "From 2.47 eV to 3.63 eV, ε₁ is negative for one polarisation and positive for another, and that is the widest of several such stretches. But to count as hyperbolic it has to be larger in size than ε₂ in both, and no such range is 0.05 eV wide. Within that stretch it comes nearest at 3.22 eV, where ε is −8.1 + 21i across c and 9.2 + 23i along c."]}, "run_times": {"this_property": ["r²SCAN single point with independent-particle optics (12 atoms, 325 k-points, 112 bands, k·p interpolation between the k-points): 95 s on 4 vCPUs (Intel Xeon)."]}}